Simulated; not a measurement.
{"formula": "SiO2", "space_group": "C2/c", "property": "point defect", "of": {"defect": "interstitial O"}, "method": {"name": "r²SCAN supercell at one k-point, searched from several starting structures in PBEsol, corrected for its size, and set against HSE06's band edges", "program": "VASP 6.6.1, with our DFT code for the band edges and the permittivity, and pydefect 0.10.1 for the correction"}, "notes": ["Charges from +2 to −2 were calculated, in a supercell of 96 atoms whose images lie 11.3 Å apart. There, at one mean-value k-point, away from Γ, VASP relaxed 19 defect structures with PBEsol, and then, with r²SCAN, the best at each charge that the defect held. A relaxation stops, often at its first step in the second functional, once it is predicted to gain under 4 meV more in the first or 8 meV in the second, and that gain is counted. One that runs out of steps may have up to 50 meV left. The size correction (after Kumagai and Oba) uses a static permittivity of 5.0 to 5.2 by axis.", "Each charge's spin was chosen at a k-point that splits degenerate levels, and in PBEsol unless another came close there, so a higher one may be the true one. Only its likeliest places were calculated, so a lower one may have been missed. Only the nearest neighbours are listed, so longer bonds may be left out.", "The remaining notes are on the crystal's structure and ground state.", "The measured crystal that matches it was made under high pressure, and may be only metastable at normal pressure.", "A real form can lie above another if it is made at high pressure or temperature. DFT can also misrank two forms, as r²SCAN puts rutile above anatase, and hcp Co above bcc.", "The gap in r²SCAN is typically 20 to 30% too narrow, by our tests."], "caution": "Some of these results are doubtful; see the notes after them.", "values": {"stable_charges": null, "transition_levels": null, "formation_energy_with_fermi_level_at_valence_band_top_eV": null, "formation_energy_with_fermi_level_in_mid_gap_eV": null}, "structure": {"cell": {"a": 7.148, "b": 12.396, "c": 7.134, "beta": 119.56}, "sites": [["Si", "8f", 0.1822, 0.1415, 0.0725], ["Si", "8f", 0.216, 0.4081, 0.4588], ["O", "4c", 0.25, 0.25, 0], ["O", "4e", 0, 0.3659, 0.25], ["O", "8f", 0.0759, 0.1261, 0.5606], ["O", "8f", 0.209, 0.4617, 0.977], ["O", "8f", 0.2343, 0.3536, 0.6721]], "relaxed_in": "r²SCAN", "starting_structure": "a measured one from the Crystallography Open Database"}, "ground_state": {"method": "r²SCAN", "program": "our DFT code", "energy_above_hull_meV_per_atom": 14, "magnetic_order": "none"}, "notes_on_the_results": {"notes": ["The band edges are HSE06's, by our DFT code, 7.7 eV apart. Aligned by the mean electrostatic potential, HSE06's valence-band top lies 0.88 eV below r²SCAN's, and its conduction-band bottom 0.29 eV above r²SCAN's, whose gap is 6.53 eV with the supercell's settings. Unless it is said below, a deep level stays put while those edges move, so its depth changes by that edge's shift.", "The defect's levels aren't settled, since at a charge of −2 a run didn't finish or didn't settle.", "The study goes on without counting those runs of the defect, so none of the numbers below is settled. As the Fermi level rises through the gap, the defect's charge goes from +1 to 0, then −1, then −2. (+1/0) lies 1.05 eV above the valence-band top and 6.66 eV below the conduction-band bottom. (0/−1) lies 3.68 eV above the valence-band top and 4.03 eV below the conduction-band bottom. (−1/−2) lies 4.06 eV above the valence-band top and 3.65 eV below the conduction-band bottom.", "At a charge of −2, it has 3 Si at 1.80 to 1.87 Å. At a charge of −1, with one unpaired electron and 93% of the atoms' spin on two O, it has 2 Si at 1.76 to 1.83 Å and 1 O at 1.99 Å. At a charge of 0, it has 1 O at 1.48 Å and 1 Si at 1.66 Å, and one O atom has moved 0.9 Å away from it. At a charge of +1, with one unpaired electron and 79% of the atoms' spin on two O, it has 1 O at 1.35 Å.", "Formation energy, not settled: 3.41 eV with the Fermi level in mid-gap (2.54 eV at the valence-band top and −4.09 eV at the conduction-band bottom), under the conditions of growth that favour the defect most, with a chemical potential, counted from the element at 0 K, of −1.10 eV for O, in equilibrium with O₂ gas at 1000 K and 1 bar. Under the conditions that favour it least, it costs 3.41 eV more. Where the energy is below zero, the defect would form until it had moved the Fermi level.", "At a charge of 0 the defect can capture an electron from the conduction-band bottom, which frees 4.03 eV. Its luminescence isn't settled, since its levels aren't, so these numbers are only for information. The atoms then rearrange, by 7.7 amu^½ Å in mass-weighted distance, and give 4.44 eV to phonons, which is more than that, so it gives off no light. Of that relaxation, 0.27 eV is the correction for the cell's size, mostly for the ions' polarisation beyond it. The motion and its forces are only those within the cell. An atom moves by 1.5 Å or more, so that distance is too long if a like site lies nearer. By the forces that set off that motion, the phonons' mean energy is 63 meV, and so the Huang–Rhys factor is 71. The two states' parabolas cross 0.01 eV up, which is the classical barrier to capture without light. Any error in HSE06's gap passes into these energies.", "At a charge of −2 at least one starting structure didn't settle, or rearranged the whole cell, and is left out.", "The remaining notes are on the crystal's structure and ground state.", "The crystal lies 14 meV per atom above another structure of this formula, a measured one (COD 9005017) in space group P3_221."], "on_the_method": {"known_error": "This sort of defect wasn't checked systematically, but donors' levels deeper than 0.1 eV were 0.4 eV from measured ones on average, and anion vacancies' 0.6 eV; formation energies were 0.5 eV off for Schottky and Frenkel pairs, nearly all in halides, and a like calculation of neutral oxygen vacancies was 0.8 eV off."}}, "run_times": {"this_property": ["Our DFT code, r²SCAN single point (24 atoms, 40 k-points): 9 s on 4 vCPUs (Intel Xeon Platinum 8488C).", "Our DFT code, HSE06 single point with band energies (24 atoms, 3×3×3 k-mesh, bands at 1 k-point): 50 s on 16 vCPUs (Intel Xeon).", "Our DFT code, r²SCAN single point with band energies (24 atoms, 4×4×4 k-mesh, bands at 4 k-points): 15 s on 4 vCPUs (Intel Xeon 6975P-C).", "Our DFT code, r²SCAN DFPT Γ-point phonons, permittivity and Born charges with their ground state (24 atoms, 40 k-points, further k-points of its own for the field's response): 2.4 min on 4 vCPUs (Intel Xeon 6975P-C).", "pydefect, finite-size charge corrections, 18 runs: 2 to 3 s each on 4 vCPUs, summing to 46 s.", "Its runs, timed or not, include those on the perfect crystal, and any on an element, but not those behind its hull of competing phases."]}}